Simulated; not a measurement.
{"formula": "C3H6N8", "space_group": "P-1", "property": "effective masses", "method": {"name": "r²SCAN+rVV10 without spin–orbit coupling or phonons, as the bare bands' conductivity masses, averaged over each edge's carriers at 300 K", "program": "The DFT code and BoltzTraP2 26.3.1"}, "notes": ["A carrier's mass is the harmonic mean over directions.", "The distance to the next band is the least at one k-point, among the states within 0.1 eV of the edge.", "Coordinates of k are in the reciprocal axes of the conventional cell.", "The remaining notes are on the crystal's structure and ground state.", "In a crystal of molecules, the gap in r²SCAN+rVV10 was typically 35 to 45% narrower than by G₀W₀ in our tests."], "values": {"electron_mass_mₑ": 11, "electron_masses_by_direction_mₑ": {"at 13° from the normal to the ab plane": 7.3, "at 2° from [1−10]": 9.9, "at 14° from [110]": 21}, "electron_density_of_states_mass_mₑ": 10, "effective_density_of_conduction_states_at_300_K_per_cm3": 8.3e+20, "conduction_bottom_at": "near k = (0.36, 0.48, −0.28)", "distance_to_the_next_conduction_band_eV": 0.28, "hole_mass_mₑ": 3.8, "hole_masses_by_direction_mₑ": {"at 4° from [110]": 1.4, "at 22° from [10−1]": 20, "at 18° from [1−11]": 38}, "hole_density_of_states_mass_mₑ": 8.7, "effective_density_of_valence_states_at_300_K_per_cm3": 6.5e+20, "valence_top_at": "zone-boundary point k = (0.5, 0.5, 0.5)", "distance_to_the_next_valence_band_eV": 0.07}, "structure": {"cell": {"a": 6.129, "b": 6.952, "c": 7.858, "alpha": 78.02, "beta": 68.63, "gamma": 63.84}, "sites": [["C", "2i", 0.0259, 0.1654, 0.2531], ["C", "2i", 0.2319, 0.2941, 0.7869], ["C", "2i", 0.3226, 0.247, 0.0433], ["H", "2i", 0.1736, 0.292, 0.5467], ["H", "2i", 0.2051, 0.953, 0.5414], ["H", "2i", 0.2391, 0.746, 0.1954], ["H", "2i", 0.2849, 0.8753, 0.7415], ["H", "2i", 0.4296, 0.3466, 0.5293], ["H", "2i", 0.4308, 0.4934, 0.2126], ["N", "2i", 0.0446, 0.2464, 0.9117], ["N", "2i", 0.109, 0.2171, 0.0704], ["N", "2i", 0.1909, 0.159, 0.3287], ["N", "2i", 0.1957, 0.8598, 0.6613], ["N", "2i", 0.2607, 0.3388, 0.6088], ["N", "2i", 0.3864, 0.2123, 0.1918], ["N", "2i", 0.3909, 0.6454, 0.2401], ["N", "2i", 0.4012, 0.3025, 0.8607]], "relaxed_in": "r²SCAN+rVV10", "starting_structure": "a measured one from the Crystallography Open Database"}, "ground_state": {"method": "r²SCAN+rVV10", "program": "dft", "energy_above_hull_meV_per_atom": 246, "magnetic_order": "none"}, "notes_on_the_results": {"on_the_method": {"known_error": "We have no test on crystals of molecules or on bands as narrow as its electrons' and holes', whose masses depend strongly on the functional, and whose real carriers often hop as small polarons."}}, "run_times": {"this_property": ["r²SCAN+rVV10 single point with band energies, 6 runs (34 atoms, 32 k-points): from 5 s (bands at 1 k-point) to 14 s (bands at 304 k-points) on 16 vCPUs (AMD EPYC), summing to 58 s.", "BoltzTraP2, band interpolation and Boltzmann transport (34 atoms, 5 bands, 638 irreducible k-points): 9 s on 4 vCPUs (AMD EPYC).", "Together these used 16 vCPU-minutes."]}}